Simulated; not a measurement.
{"formula": "Al2TeS2", "space_group": "I4_1md", "property": "band gap under pressure", "method": {"name": "r²SCAN+rVV10, from cells of slightly less and more volume with the shape and atoms relaxed, at 0 K", "program": "dft", "known_error": "In our tests of r²SCAN on nine mostly stiff crystals without moments, the gap's dE/d ln V was on average 1.0 eV from the measured one and its dE/dP 7 meV per GPa, though a soft crystal's error per GPa can be many times that."}, "notes": ["The slopes leave out spin–orbit coupling, which can change them.", "The remaining notes are on the crystal's structure and ground state.", "The gap in r²SCAN+rVV10 is typically 20 to 30% too narrow, by our tests."], "caution": "Some of these results are doubtful; see the notes after them.", "values": {"gap_slope_with_pressure_meV_per_GPa": -20.5, "gap_slope_with_log_volume_eV": 0.67, "least_direct_gap_slope_with_log_volume_eV": 1.99, "hydrostatic_bulk_modulus_GPa": 32.9}, "structure": {"cell": {"a": 7.061, "c": 10.098}, "sites": [["Al", "8b", 0, 0.2178, 0], ["Te", "4a", 0, 0, 0.5903], ["S", "8b", 0, 0.2592, 0.2234]], "relaxed_in": "r²SCAN+rVV10", "starting_structure": "a calculated one, made by putting other elements into a structure from the Materials Project or the Crystallography Open Database and relaxing it with the learned potential PET-OMat"}, "ground_state": {"method": "r²SCAN+rVV10", "program": "dft", "energy_above_hull_meV_per_atom": 0, "band_gap_eV": 3.08, "band_gap_with_spin_orbit_eV": 3.02, "magnetic_order": "none"}, "notes_on_the_results": {"notes": ["With 2% less and more volume (steps of 0.02 in ln V), and the shape and atoms relaxed, the pressure changes by +0.68 and −0.63 GPa, which is a bulk modulus of 32.9 GPa. Each 1% of volume changes a by 0.33% and c by 0.35%.", "The r²SCAN+rVV10 gap changes by −15 meV when squeezed and by +12 meV when stretched, so dE/d ln V is 0.67 eV and dE/dP is −20.5 meV per GPa.", "The least direct gap changes by −42 meV when squeezed and by +37 meV when stretched, so its dE/d ln V is 1.99 eV and its dE/dP is −60.4 meV per GPa.", "A slope of under 1 eV in the volume is within the method's error, so even its sign is unsure."]}, "run_times": {"this_property": ["r²SCAN+rVV10 relaxation in a fixed cell, 5 runs (10 atoms, 144 k-points): from 8 s (1 step) to 19 s (5 steps) on 16 vCPUs (AMD EPYC), summing to 64 s.", "r²SCAN+rVV10 single point with band energies, 3 runs (10 atoms, 75 k-points, bands at 34 k-points): 13 to 14 s each on 4 vCPUs (AMD EPYC), summing to 40 s.", "Together these used 20 vCPU-minutes."]}}